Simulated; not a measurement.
{"formula": "Cs3YSc2Te6", "space_group": "C2/m", "property": "refractive index and optical absorption", "method": {"name": "r²SCAN+rVV10 by independent particles, moved to HSE06's gap, without excitons, local fields, phonons or spin–orbit coupling", "program": "dft", "known_error": "In our tests on 54 crystals with direct gaps over 1.2 eV, it missed the refractive index measured below the gap by 3% on average, while Abbe numbers were about a quarter too high, and absorption near the edge was often only half the measured."}, "notes": ["If p, d or f levels of Te form a band edge, spin–orbit coupling mixes them, which can brighten a weak or forbidden transition, though not one that parity forbids, and can shrink the spread between polarisations.", "The onsets share the error of HSE06's gap. In our tests on 150 semiconductors to which it gave 1 to 4 eV, HSE06 missed the measured gap by 0.3 eV on average, and was up to about 1 eV too narrow in ionic ones.", "The remaining notes are on the crystal's structure and ground state.", "The gap in r²SCAN+rVV10 is typically 20 to 30% too narrow, by our tests.", "With spin–orbit coupling a gap in r²SCAN+rVV10 is usually too narrow, so it needn't be nearer the real one than the gap without."], "caution": "Some of these results are doubtful; see the notes after them.", "structure": {"cell": {"a": 7.588, "b": 13.14, "c": 9.167, "beta": 106.03}, "sites": [["Cs", "2a", 0, 0, 0], ["Cs", "4g", 0, 0.3377, 0], ["Y", "2d", 0, 0.5, 0.5], ["Sc", "4h", 0, 0.1671, 0.5], ["Te", "4i", 0.2163, 0, 0.6838], ["Te", "8j", 0.2344, 0.3275, 0.6858]], "relaxed_in": "r²SCAN+rVV10", "starting_structure": "a calculated one from the Alexandria database"}, "values": {"refractive_index_at_long_wavelengths": 2.56, "electronic_permittivity": 6.57, "refractive_index_at_589_nm": 2.98, "refractive_index_at_589_nm_by_polarisation": {"perpendicular to the ab plane": 2.73, "along b": 3.09, "along a": 3.09}, "birefringence_at_long_wavelengths": 0.148, "birefringence_at_589_nm": 0.357, "abbe_number": null, "onset_of_direct_absorption_at_1_per_μm_eV": 2.38, "onset_above_band_gap_eV": 0.71, "onset_of_direct_absorption_at_10_per_μm_eV": 2.5, "direct_absorption_at_589_nm_per_μm": 0, "efficiency_of_an_ideal_solar_cell_0.5_μm_thick_by_direct_absorption_percent": 9.8}, "ground_state": {"method": "r²SCAN+rVV10", "program": "dft", "energy_above_hull_meV_per_atom": 7, "magnetic_order": "none"}, "notes_on_the_results": {"notes": ["Every transition is moved up by 0.52 eV, which makes the least direct gap 2.32 eV, as in HSE06. The band gap in HSE06 is 1.67 eV, and without phonons nothing is absorbed between the two.", "The transition across r²SCAN+rVV10's least direct gap, at Γ, is weak: its Kane energy 2|p|²/m is 0.31 eV, as a mean over polarisations. That is summed over the 2 transitions within about 0.03 eV of the lowest. The first transition at that point whose mean Kane energy is 1 eV or more lies 0.07 eV higher.", "Some polarisation reaches 1 per μm at 2.37 eV, and at 2.61 eV all of them do, a spread of 0.24 eV. The first polarisation lies along a and the last perpendicular to the ab plane, 89° apart.", "Up to 9 eV, the mean ε₂, smoothed by 0.1 eV, has peaks of 7.9 at 3.0 eV, 7.7 at 4.4 eV and 7.3 at 6.4 eV.", "The mean index rises by 0.6295 from 656 to 486 nm, for an Abbe number of 3.1, which doesn't count, since the crystal absorbs at or near those wavelengths.", "Sunlight (AM1.5G) offers 23.3 mA/cm² above the band gap of 1.67 eV, of which a film 500 nm thick on a mirror, with no reflection at its front, absorbs 7.9 by direct transitions. With only the radiative loss of a perfect absorber with that gap, a film's efficiency would be 9.8%. With so indirect a gap a real film also absorbs with a phonon's help, as silicon does, and could be far more efficient.", "Spin–orbit coupling, which is left out, narrows the least direct gap by 0.32 eV, and may move the onsets by as much. The absorption at 589 nm could then be much stronger. A solar cell's efficiency could be far from this one."]}, "run_times": {"this_property": ["HSE06 single point with band energies (12 atoms, 36 k-points, bands at 6 k-points): 45 s on 32 vCPUs (Intel Xeon).", "r²SCAN+rVV10 single point with independent-particle optics (12 atoms, 45 k-points, 168 bands, k·p interpolation between the k-points): 3.8 min on 4 vCPUs (Intel Xeon).", "r²SCAN+rVV10 single point with independent-particle optics (12 atoms, 45 k-points, 1 k-point for the optics, 41 empty bands): 66 s on 4 vCPUs (Intel Xeon).", "Together these used 44 vCPU-minutes."]}}